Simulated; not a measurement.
{"formula": "NH4TlCl4", "space_group": "I4_1/a", "property": "band gap under pressure", "method": {"name": "r²SCAN+rVV10, from cells of slightly less and more volume with the shape and atoms relaxed, at 0 K", "program": "dft", "known_error": "In our tests of r²SCAN on nine mostly stiff crystals without moments, the gap's dE/d ln V was on average 1.0 eV from the measured one and its dE/dP 7 meV per GPa, though a soft crystal's error per GPa can be many times that."}, "notes": ["Its molecules, chains or layers are only weakly bound to one another, so the modulus, and any slope per GPa, is rough.", "The slopes leave out spin–orbit coupling, which can change them.", "The remaining notes are on the crystal's structure and ground state.", "In a crystal of molecules, the gap in r²SCAN+rVV10 was typically 35 to 45% narrower than by G₀W₀ in our tests."], "caution": "Some of these results are doubtful; see the notes after them.", "values": {"gap_slope_with_pressure_meV_per_GPa": -14.9, "gap_slope_with_log_volume_eV": 0.25, "least_direct_gap_slope_with_log_volume_eV": 0.25, "hydrostatic_bulk_modulus_GPa": 17.0}, "structure": {"origin_choice": 2, "cell": {"a": 7.06, "c": 14.838}, "sites": [["Tl", "4a", 0, 0.25, 0.125], ["N", "4b", 0, 0.25, 0.625], ["H", "16f", -0.0471, 0.1415, 0.6651], ["Cl", "16f", 0.1779, 0.0133, 0.2126]], "relaxed_in": "r²SCAN+rVV10", "starting_structure": "a measured one from the Crystallography Open Database"}, "ground_state": {"method": "r²SCAN+rVV10", "program": "dft", "energy_above_hull_meV_per_atom": 0, "band_gap_eV": 2.79, "band_gap_with_spin_orbit_eV": 2.78, "magnetic_order": "none"}, "notes_on_the_results": {"notes": ["With 2% less and more volume (steps of 0.02 in ln V), and the shape and atoms relaxed, the pressure changes by +0.36 and −0.32 GPa, which is a bulk modulus of 17.0 GPa. Each 1% of volume changes a by 0.34% and c by 0.32%.", "The r²SCAN+rVV10 gap changes by −4 meV when squeezed and by +6 meV when stretched, so dE/d ln V is 0.25 eV and dE/dP is −14.9 meV per GPa.", "The gap stays direct, so the least direct gap has nearly the same slope.", "A slope of under 1 eV in the volume is within the method's error, so even its sign is unsure."]}, "run_times": {"this_property": ["r²SCAN+rVV10 relaxation in a fixed cell, 5 runs (20 atoms, 128 k-points): from 8 s (1 step) to 19 s (5 steps) on 16 vCPUs, summing to 61 s.", "r²SCAN+rVV10 single point with band energies, 3 runs (20 atoms, 32 k-points, bands at 14 k-points): 5 to 9 s each on 16 vCPUs (AMD EPYC), summing to 20 s.", "Together these used 22 vCPU-minutes."]}}